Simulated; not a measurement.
{"formula": "CsLiCdBr4", "space_group": "P2_1/m", "property": "relaxed structure and formation energy", "method": {"name": "r²SCAN+rVV10", "program": "dft"}, "notes": ["The hull is built from a list of measured and predicted phases of these elements, in the same method. Most of those were relaxed by a learned potential and then loosely by DFT, which in a few left the potential's cell as it was.", "A label such as Br1 counts that element's sites, in the structure's order.", "The formation energy is relative to bcc Cs, bcc Li, hcp Cd and solid Br₂.", "Our list of phases has no other structure of this formula, so none was compared.", "The gap of a halide in r²SCAN+rVV10 is typically 25 to 35% too narrow, by our tests."], "structure": {"cell": {"a": 6.555, "b": 7.527, "c": 9.377, "beta": 103.91}, "sites": [["Cs", "2e", 0.234, 0.25, 0.072], ["Li", "2e", 0.3328, 0.25, 0.6763], ["Cd", "2e", 0.823, 0.25, 0.6301], ["Br", "2e", 0.4627, 0.25, 0.4486], ["Br", "2e", 0.6653, 0.25, 0.879], ["Br", "4f", 0.0993, -0.005, 0.7119]], "relaxed_in": "r²SCAN+rVV10", "before_relaxation": {"source": "a calculated one from the Alexandria database", "space_group": "P2_1/m", "cell": {"a": 6.73, "b": 8.165, "c": 9.808, "beta": 104.56}, "sites": [["Cs", "2e", 0.2395, 0.25, 0.0932], ["Li", "2e", 0.324, 0.25, 0.687], ["Cd", "2e", 0.82, 0.25, 0.6648], ["Br", "2e", 0.4754, 0.25, 0.4741], ["Br", "2e", 0.6526, 0.25, 0.8919], ["Br", "4f", 0.0926, 0.011, 0.7245]]}}, "values": {"formation_energy_eV_per_atom": -1.505, "energy_above_hull_meV_per_atom": 61, "cohesive_energy_eV_per_atom": 2.88, "band_gap_eV": 3.49, "gap_is_direct": true, "least_direct_gap_eV": 3.49, "density_g_per_cm3": 4.23, "volume_Å3_per_atom": 32.08, "magnetic_order": "none", "dimensions_of_bonding": 3, "is_polar": false, "nearest_neighbours_Å": {"Li–Br": 2.48, "Cd–Br": 2.56, "Cs–Br": 3.49}, "neighbours": {"Cs": "9 Br at 3.49 to 3.83 Å", "Li": "4 Br (1 at 2.48, 1 at 2.52 and 2 at 2.53 Å) [LiBr₄ tetrahedron, angles 99 to 117°]", "Cd": "4 Br (1 at 2.56, 2 at 2.62 and 1 at 2.77 Å) [CdBr₄, with angles of 94, 95, 97 and 131°]", "Br1": "1 Li at 2.48 Å, 1 Cd at 2.56 Å and 1 Cs at 3.49 Å", "Br2": "1 Li at 2.52 Å, 1 Cd at 2.77 Å and 4 Cs (1 at 3.71, 1 at 3.73 and 2 at 3.83 Å)", "Br3": "1 Li at 2.53 Å, 1 Cd at 2.62 Å and 2 Cs at 3.80 Å"}, "shortest_distances_of_other_pairs_Å": {"Li–Cd": 3.26, "Cs–Li": 3.92}, "lowest_mixture_of_other_formulas": [{"formula": "CsCdBr3", "space_group": "P6_3/mmc", "share_of_atoms": 0.714, "formation_energy_eV_per_atom": -1.498, "structure_is_from": "the Materials Project"}, {"formula": "LiBr", "space_group": "Fm-3m", "share_of_atoms": 0.286, "formation_energy_eV_per_atom": -1.736, "structure_is_from": "the Materials Project"}], "energy_above_that_mixture_meV_per_atom": 61}, "notes_on_the_results": {"notes": ["DFT reaches this structure both by itself and after a learned potential has taken the relaxation's first steps. No distortion of lower symmetry was looked for, except any that an order of spins or orbitals brings, so the crystal may be unstable against one.", "Through its 4 Br, Li shares edges with 2 Cd. Through its 4 Br, Cd shares edges with 2 Li. That count leaves out Cs.", "No moments survive from a start with parallel spins.", "The band gap is direct, at Γ. The valence bands are as high at the zone-boundary point k = (0, 0, 0.5), to within 0.01 eV. Here k is in the reciprocal axes of the conventional cell."], "on_the_method": {"known_error": "On compounds with a large volume per atom in our tests, it missed measured formation enthalpies by 0.06 eV per atom and volumes by 1.7% on average. Its competing phases and elements may have used any of our builds. Put on one zero, their energies agreed within 0.13 meV per atom in nine of ten, but about one magnetic run in fifty ended in another state."}}, "run_times": {"relaxation_and_ground_state": ["The learned potential PET-MAD, first guess at the structure, which DFT may not use (14 atoms): 17 s on 4 vCPUs (AMD EPYC).", "r²SCAN+rVV10 single point (14 atoms, 24 k-points, spin-polarised): 45 s on 4 vCPUs (Intel Xeon).", "r²SCAN+rVV10 single point, 2 runs (14 atoms): 7 s (24 k-points, spin-polarised) and 12 s (90 k-points) on 16 vCPUs.", "r²SCAN+rVV10 relaxation, 3 runs (14 atoms): from 9 s (18 k-points, 2 steps) to 16 s (12 k-points, 6 steps) on 16 vCPUs (Intel Xeon), summing to 37 s.", "r²SCAN+rVV10 single point with band energies, 2 runs (14 atoms, 24 k-points): 7 s (bands at 21 k-points) and 14 s (bands at 81 k-points) on 16 vCPUs (Intel Xeon).", "Together these used 25 vCPU-minutes."]}}